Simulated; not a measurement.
{"formula": "LaFe3Al9", "space_group": "C2/m", "property": "magnetic ground state among collinear orders", "method": {"name": "r²SCAN", "program": "dft", "known_error": "On metals of V to Ni other than oxides and halides in our tests, it told rightly whether a magnet has a net moment or is an antiferromagnet in 82 of 96, made strong magnets' net moments 14% too large on average, and gave moments to 13 of 22 that have no magnetic order. Its competing phases and elements may have used any of our builds. Put on one zero, their energies agreed within 0.13 meV per atom in nine of ten, but about one magnetic run in fifty ended in another state."}, "notes": ["The moments are spins alone, and a site's is that within a sphere whose radius is about 0.4 of its atom's shortest bond.", "A label such as Fe1 counts that element's sites, in the structure's order.", "Moments that are too large can reverse the polarisation's sign, as they do in iron.", "r²SCAN puts the magnetic metals Cr, Fe and Co too low in energy beside many of their compounds, so one that has been made can seem unstable, most of all where that element is among its competing phases.", "In our tests r²SCAN made most magnetic metals' net moments too large, a few by over half. A weak moment can be several times too large, and even a large one may not be real."], "caution": "Some of these results are doubtful; see the notes after them.", "values": {"magnetic_order": "ferromagnetic", "kind_of_order_is_decided_in_this_method": false, "net_moment_μB_per_formula_unit": 5.07, "magnetisation_T": 0.29, "site_moments_μB": {"La": -0.06, "Fe1": 1.81, "Fe2": 2.1, "Al2": -0.05, "Al3": -0.05}, "spin_polarisation_at_fermi_level_percent": -21, "list_of_orders": [{"order": "parallel spins", "energy_meV_per_magnetic_atom": 0}, {"order": "spins opposed in none of the Fe2–Fe2 pairs at 2.53 Å, 1/4 of the Fe1–Fe2 pairs at 4.49 Å and half of the Fe2–Fe2 pairs at 6.30 Å", "energy_meV_per_magnetic_atom": 3.8}, {"order": "spins opposed in none of the Fe2–Fe2 pairs at 2.53 Å, half of the Fe1–Fe2 pairs at 4.49 Å and all of the Fe2–Fe2 pairs at 6.30 Å", "energy_meV_per_magnetic_atom": 17.8}, {"order": "spins opposed in all of the Fe2–Fe2 pairs at 2.53 Å, all of the Fe1–Fe2 pairs at 4.49 Å and none of the Fe2–Fe2 pairs at 6.30 Å", "energy_meV_per_magnetic_atom": 172}]}, "structure": {"cell": {"a": 5.051, "b": 12.785, "c": 6.736, "beta": 110.8}, "sites": [["La", "2a", 0, 0, 0], ["Fe", "2d", 0, 0.5, 0.5], ["Fe", "4e", 0.25, 0.25, 0], ["Al", "2c", 0, 0, 0.5], ["Al", "8j", 0.0992, 0.3837, 0.2208], ["Al", "8j", 0.1742, 0.1783, 0.3414]], "relaxed_in": "r²SCAN", "starting_structure": "a guess, made by putting other elements into another crystal's structure, and relaxing or resizing it with learned potentials"}, "ground_state": {"method": "r²SCAN", "program": "dft", "energy_above_hull_meV_per_atom": 18}, "notes_on_the_results": {"notes": ["By their coarse meshes of k-points, the list's energies can be several meV off.", "The polarisation is averaged over about 0.1 eV, and is negative since it favours the minority spin.", "The magnetic order is undecided, since the lowest states are too close to rank with confidence. One of them has opposed spins and no net moment, and the values are for another.", "This is the lowest state found from 18 collinear starts. The list's distances and energies, per Fe, are from rougher runs with fewer k-points, on the structure relaxed from parallel spins. With the two compared states relaxed and with the full k-points, the best other state lies 3.8 meV per Fe higher. The best other state turns over less often than the simplest orders do, as with two layers up and two down, or unevenly, as with one spin in four. Against parallel spins, the lowest of the simplest lies at +16.1 meV per Fe with the full k-points. The list leaves out further states, from +20 up."]}}